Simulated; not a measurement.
{"material": "amorphous SiO₂/largely crystalline HfO₂ with an oxide layer of 50% Mg and 50% Nb, at 10.9×10¹⁴ cations/cm²", "family": "thinner and thicker dipole layers between amorphous silica and largely crystalline hafnia", "design": {"dopant": "Mg", "codopant": "Nb", "share": 50, "cations": 12}, "added_cations_1e14_per_cm2": {"Mg": 5.44, "Nb": 5.44}, "method": "Learned potentials made this structure. NEP89 quenched the two films, and PET-MAD relaxed them, and then, with every mass set to 25 u, melted the middle of the stack at 5000 K, held it at 3200 K for 4.5 ps, cooled it to 1400 K in 9 ps and then to 100 K, and relaxed it. r²SCAN at 500 eV (PAW, Γ point, dipole correction) then relaxed it for up to 12 steps, towards 0.12 eV/Å. Atoms tagged 0 stayed where the potentials put them, and those tagged 2 moved as one body. The undoped stacks' and crystalline oxides' values were calculated beforehand in the DFT code, with the same PAW files. A threshold shift is the vacuum step of a blank, which is the same stack with a layer of HfO₂, less this stack's. The blank's layer has as many cations as this one. What HSE06 adds to the blank is taken from a blank with eight. No cell was tested for whether bonds still join the silica to the hafnia.", "check_against_measurements": "At this dose the method failed its check. With La, Al and Y, mean shifts from the blank were 0.37 V off, where predicting no shift gives 0.29, though the three came out in the measured order. From the stack with no layer, which wasn't the check's zero, they were 0.20 V off. The measured values were interpolated or scaled from other doses, and the other elements and quantities are unchecked at this one. Measured with Mg alone, in other stacks: −0.2 V (Ritzenthaler et al., ICICDT 2015) and −0.5 V (Sato et al., VLSI Symposium 2008), both at unknown doses. No measured shift was compared for Nb.", "limits": "There is no silicon channel, gate metal or fixed charge, and the layer was put at the interface by hand. The potentials have no explicit long-range electrostatics. PET-MAD's energies favour large dipoles more than r²SCAN's do, so it probably exaggerates differences between layers. The slab's free faces can set its gap. The melt's height is fixed by an assumed volume for each oxide, which the added thickness mostly repeats.", "note": "This is one small glass. Its step scatters from glass to glass by 0.6 to 1.2 V, depending on the layer, so only the mean of many is a prediction. A state's shares are as the DFT code divides it among the atoms, and another division would give other shares.", "zero_of_the_shifts": "The blank only adds HfO₂ to HfO₂, which should shift nothing, yet its vacuum step lies 0.41 ± 0.05 V from that of the stack with no layer, for an unknown cause. So the zero of these shifts is unsure by about that much, and those from the blank were mostly more negative than the measured ones. This layer's mean shift is negative from the blank and positive from the stack with no layer, so the calculation doesn't show which way it moves a threshold.", "threshold_shift_of_all_cells_V": {"mean": -0.16, "standard_error": 0.075, "cells": 128, "mean_from_the_stack_with_no_layer": 0.25}, "r2SCAN": {"vacuum_step_hafnia_less_silica_eV": -2.045, "slab_gap_eV": 2.473, "highest_filled_state_shares": {"Si": 0.03, "O": 0.94, "Hf": 0.0, "Mg": 0.02, "Nb": 0.0}, "lowest_empty_state_shares": {"Si": 0.0, "O": 0.33, "Hf": 0.07, "Mg": 0.0, "Nb": 0.6}, "threshold_shift_V": 0.325, "largest_force_left_eV_per_angstrom": 0.047, "dopants": {"Mg": {"effective_coordination_number": 4.28, "oxygen_bond_angstrom": 2.024, "share_of_its_oxygens_on_Si": 0.5, "share_of_its_oxygens_on_Hf": 0.54}, "Nb": {"effective_coordination_number": 5.23, "oxygen_bond_angstrom": 1.957, "share_of_its_oxygens_on_Si": 0.33, "share_of_its_oxygens_on_Hf": 0.53}}, "Si_O_Si_bridges": 39, "oxygens_on_one_Si": 18, "O_O_bonds": 0}, "structure_from_the_learned_potentials": {"cell_angstrom": [10.5, 10.5, 30.0], "elements": "Si O O Si Si O O O O Si O O O Si O Si O Si O O O O Si O Si Si Si Si O O Si O O O Si Si Si Si O O O O Si O O O Si O O O O O O O O Si O O O O O O O O O Si O Si O Si O Si O O O Hf O O Hf O Hf Hf Hf O O Hf Hf O Hf O O O Hf O Hf O O O O O Hf Hf O O Hf O Hf O O O O O O Hf Hf O O Hf O O O O O Hf O Hf O O O Hf O Hf O O O Hf Hf O O Hf O O O O O O Mg Nb Mg O O O O Nb O Nb O Nb O Nb O Mg O O O Mg O O Mg O O O O O Nb O Mg", "tags": "011110101110101011011100011100110011010010000101001111111101111000100001212211212121211222211211112122212211112111122122121122222212211212112121111111111111111111111111111111111", "positions_angstrom": [[6.169, 8.598, 8.427], [0.264, 10.449, 11.708], [9.994, 3.162, 9.578], [9.366, 10.02, 10.993], [4.145, 3.721, 17.041], [3.147, 6.063, 6.668], [2.896, 5.07, 10.606], [7.966, 6.501, 5.925], [5.217, 8.192, 9.667], [6.766, 5.079, 13.847], [9.571, 7.128, 16.228], [3.481, 0.656, 8.088], [8.334, 5.145, 14.357], [1.668, 5.991, 7.358], [7.426, 6.718, 10.162], [1.436, 3.488, 6.059], [2.595, 9.639, 17.462], [1.666, 0.162, 12.507], [7.749, 8.847, 8.619], [1.464, 1.334, 13.645], [5.145, 1.028, 10.117], [2.037, 7.227, 11.507], [9.06, 3.06, 6.405], [9.16, 4.525, 7.049], [2.323, 1.757, 8.276], [9.675, 4.07, 10.875], [3.95, 3.925, 10.264], [1.644, 6.079, 10.396], [2.502, 4.258, 5.046], [5.231, 5.897, 5.268], [8.521, 7.655, 9.399], [0.704, 5.88, 14.212], [0.892, 1.212, 8.797], [1.892, 6.64, 8.838], [6.807, 5.337, 10.764], [0.458, 1.565, 14.897], [6.396, 6.218, 6.412], [4.326, 6.312, 15.279], [6.425, 4.864, 7.349], [9.197, 1.808, 7.438], [3.793, 5.026, 16.131], [5.918, 7.503, 7.268], [6.14, 3.351, 6.772], [2.119, 2.193, 6.723], [5.834, 2.175, 7.842], [3.185, 2.95, 9.15], [3.899, 4.96, 5.696], [6.484, 5.635, 12.342], [10.445, 3.09, 5.464], [4.702, 3.563, 6.023], [5.844, 5.972, 14.84], [2.175, 9.267, 13.111], [0.19, 5.39, 10.674], [9.828, 3.319, 12.255], [5.43, 4.68, 10.088], [4.378, 1.402, 11.473], [4.139, 2.994, 11.588], [9.087, 0.624, 9.832], [7.493, 2.953, 5.89], [7.299, 6.036, 19.25], [8.066, 4.346, 10.679], [9.504, 8.48, 10.418], [2.942, 0.638, 11.572], [9.209, 6.753, 8.256], [0.376, 6.528, 6.438], [5.028, 0.92, 8.506], [8.026, 10.051, 11.97], [9.854, 1.72, 8.921], [5.696, 10.062, 8.006], [9.309, 6.097, 6.808], [1.32, 4.409, 7.419], [2.806, 8.184, 16.787], [7.361, 10.09, 23.136], [10.481, 6.274, 19.033], [2.108, 2.354, 24.902], [5.612, 3.726, 23.426], [5.641, 6.259, 21.091], [0.272, 9.0, 19.394], [3.863, 6.309, 24.529], [2.062, 8.668, 21.285], [2.111, 3.724, 23.429], [5.62, 10.07, 19.606], [9.11, 8.976, 23.429], [5.684, 8.769, 21.3], [5.614, 5.164, 24.953], [7.531, 1.952, 20.79], [0.232, 7.474, 20.846], [7.36, 7.564, 22.945], [0.363, 6.311, 24.529], [0.358, 7.563, 22.945], [9.111, 7.605, 24.902], [9.016, 4.148, 17.446], [2.16, 9.976, 19.608], [5.613, 10.414, 24.952], [0.5, 2.183, 20.793], [0.941, 1.289, 18.889], [9.199, 3.418, 21.26], [7.452, 9.001, 19.416], [2.108, 7.604, 24.904], [1.353, 1.635, 16.29], [2.11, 8.975, 23.43], [7.363, 6.31, 24.528], [3.856, 7.563, 22.946], [5.326, 10.372, 14.691], [0.361, 1.061, 24.527], [0.361, 10.088, 23.139], [9.05, 10.295, 18.661], [5.246, 10.111, 17.529], [2.084, 0.838, 21.146], [1.994, 6.228, 20.635], [0.357, 2.312, 22.943], [2.118, 7.095, 17.812], [0.381, 3.708, 19.316], [9.06, 4.831, 19.607], [7.424, 7.55, 20.842], [9.111, 10.414, 24.952], [3.855, 2.312, 22.943], [1.958, 5.289, 18.776], [0.363, 4.84, 23.14], [2.112, 10.413, 24.953], [2.192, 3.391, 21.235], [5.608, 2.355, 24.898], [1.821, 8.104, 15.503], [3.791, 7.271, 20.84], [2.114, 5.162, 24.954], [3.862, 1.061, 24.527], [9.108, 2.355, 24.898], [3.862, 4.839, 23.139], [5.609, 7.605, 24.901], [9.112, 3.726, 23.427], [7.15, 0.969, 18.973], [7.362, 1.062, 24.525], [3.86, 10.088, 23.139], [9.262, 0.933, 20.494], [5.643, 1.036, 21.054], [5.611, 8.976, 23.428], [3.76, 2.094, 20.866], [7.357, 2.315, 22.942], [5.278, 3.629, 21.06], [9.925, 5.266, 15.662], [9.112, 5.164, 24.952], [9.104, 8.669, 21.388], [7.362, 4.841, 23.137], [4.261, 7.616, 16.29], [6.591, 3.463, 13.883], [4.187, 2.384, 16.124], [5.419, 2.06, 14.566], [5.751, 4.922, 19.676], [0.206, 7.736, 17.731], [4.047, 5.739, 19.248], [5.574, 3.936, 17.834], [0.93, 4.553, 16.946], [5.387, 8.573, 12.442], [0.222, 2.737, 17.528], [10.283, 8.326, 13.907], [9.428, 9.06, 15.387], [5.467, 1.064, 12.642], [6.472, 10.349, 16.211], [3.395, 6.64, 13.992], [6.429, 9.837, 13.047], [9.839, 0.391, 14.814], [8.654, 3.198, 13.713], [10.097, 2.963, 15.118], [7.371, 3.547, 19.553], [10.305, 9.527, 17.01], [7.416, 2.737, 17.634], [7.541, 9.247, 14.586], [9.212, 1.623, 17.624], [3.193, 0.997, 17.175], [7.979, 9.523, 16.978], [3.889, 8.777, 19.544], [3.779, 0.897, 19.209], [3.003, 3.531, 18.211], [6.866, 1.645, 16.036], [1.616, 7.442, 13.685], [9.067, 6.183, 21.102], [4.032, 7.953, 11.093]]}, "structure_after_r2SCAN": {"cell_angstrom": [10.5, 10.5, 30.0], "elements": "Si O O Si Si O O O O Si O O O Si O Si O Si O O O O Si O Si Si Si Si O O Si O O O Si Si Si Si O O O O Si O O O Si O O O O O O O O Si O O O O O O O O O Si O Si O Si O Si O O O Hf O O Hf O Hf Hf Hf O O Hf Hf O Hf O O O Hf O Hf O O O O O Hf Hf O O Hf O Hf O O O O O O Hf Hf O O Hf O O O O O Hf O Hf O O O Hf O Hf O O O Hf Hf O O Hf O O O O O O Mg Nb Mg O O O O Nb O Nb O Nb O Nb O Mg O O O Mg O O Mg O O O O O Nb O Mg", "tags": "011110101110101011011100011100110011010010000101001111111101111000100001212211212121211222211211112122212211112111122122121122222212211212112121111111111111111111111111111111111", "positions_angstrom": [[6.169, 8.598, 8.427], [0.329, 10.394, 11.631], [10.016, 3.168, 9.55], [9.406, 9.997, 10.95], [4.289, 3.689, 16.883], [3.147, 6.063, 6.668], [2.816, 5.004, 10.627], [7.966, 6.501, 5.925], [5.21, 8.204, 9.661], [6.865, 5.022, 13.755], [9.722, 7.097, 16.072], [3.481, 0.656, 8.088], [8.426, 5.062, 14.281], [1.668, 5.991, 7.358], [7.405, 6.722, 10.125], [1.436, 3.488, 6.059], [2.777, 9.62, 17.288], [1.752, 0.11, 12.375], [7.749, 8.847, 8.619], [1.59, 1.303, 13.496], [5.221, 1.064, 10.095], [2.043, 7.206, 11.455], [9.06, 3.06, 6.405], [9.16, 4.525, 7.049], [2.323, 1.757, 8.276], [9.643, 4.075, 10.827], [3.923, 3.919, 10.264], [1.611, 6.048, 10.366], [2.502, 4.258, 5.046], [5.231, 5.897, 5.268], [8.516, 7.651, 9.385], [0.805, 5.841, 14.036], [0.892, 1.212, 8.797], [1.892, 6.64, 8.838], [6.797, 5.327, 10.697], [0.592, 1.517, 14.746], [6.396, 6.218, 6.412], [4.445, 6.273, 15.14], [6.425, 4.864, 7.349], [9.197, 1.808, 7.438], [3.886, 5.011, 16.021], [5.918, 7.503, 7.268], [6.14, 3.351, 6.772], [2.119, 2.193, 6.723], [5.834, 2.175, 7.842], [3.19, 2.946, 9.14], [3.899, 4.96, 5.696], [6.548, 5.618, 12.286], [10.445, 3.09, 5.464], [4.702, 3.563, 6.023], [5.971, 5.905, 14.776], [2.323, 9.236, 12.974], [0.14, 5.412, 10.647], [9.783, 3.323, 12.206], [5.381, 4.704, 10.073], [4.402, 1.397, 11.418], [4.142, 2.979, 11.582], [9.096, 0.617, 9.82], [7.493, 2.953, 5.89], [7.485, 5.99, 19.054], [8.04, 4.324, 10.557], [9.52, 8.456, 10.396], [2.983, 0.607, 11.406], [9.209, 6.753, 8.256], [0.376, 6.528, 6.438], [5.028, 0.92, 8.506], [8.082, 10.06, 11.938], [9.854, 1.72, 8.921], [5.696, 10.062, 8.006], [9.309, 6.097, 6.808], [1.32, 4.409, 7.419], [2.977, 8.164, 16.621], [7.558, 10.007, 22.937], [10.672, 6.234, 18.838], [2.304, 2.271, 24.702], [5.808, 3.642, 23.227], [5.835, 6.19, 20.906], [0.46, 8.958, 19.2], [4.06, 6.226, 24.33], [2.257, 8.597, 21.085], [2.308, 3.641, 23.23], [5.812, 10.014, 19.432], [9.307, 8.893, 23.23], [5.87, 8.688, 21.104], [5.81, 5.081, 24.753], [7.71, 1.905, 20.586], [0.426, 7.419, 20.644], [7.556, 7.481, 22.746], [0.56, 6.228, 24.33], [0.555, 7.48, 22.745], [9.308, 7.522, 24.703], [9.188, 4.134, 17.272], [2.352, 9.918, 19.419], [5.809, 10.331, 24.753], [0.686, 2.118, 20.598], [1.131, 1.242, 18.701], [9.386, 3.354, 21.062], [7.654, 8.964, 19.25], [2.305, 7.521, 24.705], [1.508, 1.574, 16.124], [2.307, 8.892, 23.231], [7.559, 6.227, 24.329], [4.052, 7.48, 22.746], [5.433, 10.322, 14.624], [0.558, 0.978, 24.328], [0.558, 10.005, 22.939], [9.252, 10.265, 18.48], [5.433, 10.059, 17.383], [2.273, 0.776, 20.958], [2.181, 6.162, 20.444], [0.554, 2.229, 22.743], [2.306, 7.09, 17.667], [0.568, 3.664, 19.139], [9.254, 4.785, 19.412], [7.619, 7.487, 20.642], [9.308, 10.331, 24.753], [4.051, 2.229, 22.744], [2.146, 5.256, 18.578], [0.559, 4.757, 22.94], [2.308, 10.33, 24.754], [2.382, 3.326, 21.048], [5.805, 2.272, 24.699], [1.962, 8.066, 15.365], [3.986, 7.204, 20.636], [2.31, 5.079, 24.755], [4.058, 0.978, 24.328], [9.305, 2.272, 24.699], [4.058, 4.756, 22.94], [5.805, 7.522, 24.701], [9.308, 3.643, 23.227], [7.332, 0.931, 18.782], [7.558, 0.979, 24.326], [4.057, 10.005, 22.94], [9.444, 0.881, 20.312], [5.833, 0.973, 20.876], [5.807, 8.893, 23.229], [3.946, 2.04, 20.672], [7.553, 2.232, 22.743], [5.479, 3.564, 20.847], [10.052, 5.242, 15.5], [9.309, 5.081, 24.753], [9.303, 8.605, 21.191], [7.559, 4.758, 22.937], [4.421, 7.595, 16.119], [6.66, 3.416, 13.76], [4.321, 2.354, 15.971], [5.508, 2.014, 14.431], [5.947, 4.874, 19.475], [0.394, 7.708, 17.534], [4.237, 5.701, 19.051], [5.733, 3.896, 17.646], [1.097, 4.527, 16.765], [5.444, 8.505, 12.391], [0.405, 2.721, 17.343], [10.402, 8.289, 13.754], [9.544, 9.024, 15.224], [5.463, 1.006, 12.592], [6.657, 10.34, 16.079], [3.52, 6.581, 13.845], [6.471, 9.791, 12.962], [9.958, 0.364, 14.651], [8.688, 3.072, 13.704], [10.248, 2.913, 15.023], [7.561, 3.504, 19.353], [10.476, 9.5, 16.82], [7.603, 2.717, 17.434], [7.638, 9.207, 14.487], [9.385, 1.62, 17.473], [3.334, 0.982, 17.021], [8.157, 9.495, 16.834], [4.086, 8.717, 19.355], [3.966, 0.845, 19.029], [3.156, 3.462, 18.056], [7.063, 1.638, 15.832], [1.731, 7.394, 13.552], [9.261, 6.123, 20.91], [4.01, 7.999, 11.073]]}, "run_times": ["melt and quench of 2 cells with the learned potential PET-MAD, 64 runs (177 atoms): 2,523 to 6,088 s each on 4 vCPUs (AMD EPYC, Intel Xeon).", "r²SCAN relaxation, 128 runs (177 atoms): 108 to 919 s each on 16 vCPUs (AMD EPYC, Intel Xeon).", "HSE06 single point, 4 runs (177 atoms): 481 to 632 s each on 16 vCPUs (AMD EPYC)."]}